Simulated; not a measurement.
{"formula": "ZnSeO4", "space_group": "Pnma", "property": "band gap under pressure", "method": {"name": "r²SCAN, from cells of slightly less and more volume with the shape and atoms relaxed, at 0 K", "program": "dft", "known_error": "In our tests of r²SCAN on nine mostly stiff crystals without moments, the gap's dE/d ln V was on average 1.0 eV from the measured one and its dE/dP 7 meV per GPa, though a soft crystal's error per GPa can be many times that."}, "notes": ["The remaining notes are on the crystal's structure and ground state.", "The gap in r²SCAN is typically 20 to 30% too narrow, by our tests."], "values": {"gap_slope_with_pressure_meV_per_GPa": 24.9, "gap_slope_with_log_volume_eV": -1.63, "least_direct_gap_slope_with_log_volume_eV": -1.63, "hydrostatic_bulk_modulus_GPa": 65.4}, "structure": {"cell": {"a": 9.038, "b": 6.732, "c": 4.917}, "sites": [["Zn", "4a", 0, 0, 0], ["Se", "4c", 0.1803, 0.25, 0.4703], ["O", "4c", 0.1233, 0.25, 0.7899], ["O", "4c", 0.3646, 0.25, 0.4358], ["O", "8d", 0.1246, 0.045, 0.3241]], "relaxed_in": "r²SCAN", "starting_structure": "a calculated one from the Materials Project"}, "ground_state": {"method": "r²SCAN", "program": "dft", "energy_above_hull_meV_per_atom": 0, "band_gap_eV": 3.08, "magnetic_order": "none"}, "notes_on_the_results": {"notes": ["With 2% less and more volume (steps of 0.02 in ln V), and the shape and atoms relaxed, the pressure changes by +1.37 and −1.25 GPa, which is a bulk modulus of 65.4 GPa. Each 1% of volume changes a by 0.09%, b by 0.52% and c by 0.39%.", "The r²SCAN gap changes by +32 meV when squeezed and by −33 meV when stretched, so dE/d ln V is −1.63 eV and dE/dP is 24.9 meV per GPa.", "The gap stays direct, so the least direct gap has nearly the same slope."]}, "run_times": {"this_property": ["r²SCAN relaxation in a fixed cell, 6 runs (24 atoms, 120 k-points): from 10 s (2 steps) to 22 s (5 steps) on 16 vCPUs (AMD EPYC), summing to 94 s.", "r²SCAN single point with band energies, 3 runs (24 atoms, 36 k-points): from 6 s (bands at 44 k-points) to 9 s (bands at 47 k-points) on 16 vCPUs (AMD EPYC), summing to 22 s.", "Together these used 31 vCPU-minutes."]}}